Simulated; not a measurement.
{"formula": "YCmSe3", "space_group": "Cmcm", "property": "band gap", "method": {"name": "HSE06, without phonons or spin–orbit coupling, but for the values that name the coupling", "program": "dft", "known_error": "We have no test on such magnets, and in our tests on four magnetic dioxides of actinides HSE06 missed the measured gap by 0.3 eV on average."}, "notes": ["Whether the gap is direct is judged in the zone of the magnetic cell, which is twice as large as the crystal's primitive cell and folds its bands.", "That is with the moments along c, and is only an estimate, since a magnet's band edges may be other states in the two methods.", "The remaining notes are on the crystal's structure and ground state.", "Nearly all the compounds of Cm from which the hull is built are copies of like elements' compounds, so a missing competing phase is likelier than usual.", "r²SCAN+rVV10 can choose the wrong magnetic order, or give one to a crystal that really has none."], "caution": "The crystal's structure or ground state is in some doubt; see the notes after the results.", "structure": {"cell": {"a": 3.998, "b": 13.146, "c": 9.979}, "sites": [["Y", "4a", 0, 0, 0], ["Cm", "4c", 0, 0.25, 0.25], ["Se", "4c", 0, 0.9072, 0.25], ["Se", "8f", 0, 0.3543, 0.567]], "relaxed_in": "r²SCAN+rVV10", "starting_structure": "a guess, made by putting other elements into another crystal's structure, with its cell estimated from like compounds, by learned potentials and a fit to DFT's volumes"}, "values": {"band_gap_eV": 1.2, "gap_type": "direct", "least_direct_gap_eV": 1.2, "band_gap_with_spin_orbit_eV": 1.14}, "ground_state": {"method": "r²SCAN+rVV10", "program": "dft", "energy_above_hull_meV_per_atom": 11, "band_gap_eV": 0.84, "band_gap_with_spin_orbit_eV": 0.77, "magnetic_order": "antiferromagnetic", "kind_of_order_is_decided_in_this_method": false}, "notes_on_the_results": {"notes": ["The gap with spin–orbit coupling is HSE06's, less the 0.06 eV that the coupling takes from the gap in r²SCAN+rVV10 on this structure.", "The remaining notes are on the crystal's structure and ground state.", "Another structure of this formula, one built by analogy with a form of SmLuSe₃, in space group P2_1/m, lies 8 meV per atom below the crystal.", "The magnetic order is undecided, since the lowest states are too close to rank with confidence.", "The gap depends on the order: in r²SCAN+rVV10 and on the same k-points, another state, with a net moment of 7.0 μB per formula unit, has a gap that is 0.08 eV narrower."]}, "run_times": {"this_property": ["HSE06 single point with band energies, 2 runs (20 atoms, 24 k-points, bands at 2 k-points, spin-polarised): 6.5 to 7.0 min each on 32 vCPUs (Intel Xeon).", "PBEsol+U single point, 2 runs (20 atoms, 6 k-points, spin-polarised): 28 to 29 s each on 4 vCPUs (Intel Xeon).", "PBEsol+U search for the lowest filling of the orbitals (20 atoms, 6 k-points, spin-polarised, light settings): 33 s on 4 vCPUs (Intel Xeon).", "Together these used 7.3 vCPU-hours."]}}